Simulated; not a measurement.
{"formula": "CeOsSi", "space_group": "P4/nmm", "property": "Bader charges", "method": {"name": "r²SCAN, with Bader's analysis of the density", "program": "our DFT code", "known_error": "In our tests on over 100 crystals, our DFT code's and VASP's mean charges of an element differed by 0.01 e in the median, and by about 0.3 e at most, in perchlorates, where our DFT code's match a calculation with all the electrons."}, "notes": ["A Bader charge is not an oxidation state: in a salt it's usually smaller, and in an alloy it also counts how the atoms share the space.", "Our own script averages the atoms' charges, and gives any maximum of the density on a bond between two like atoms of a non-metal or metalloid to those atoms.", "Electrons between the atoms, as in an electride, count as an atom's unless the density has a maximum there.", "The values leave out spin–orbit coupling.", "The remaining notes are on the crystal's structure and ground state.", "A real form can lie above another if it is made at high pressure or temperature. DFT can also misrank two forms, as r²SCAN puts rutile above anatase, and hcp Co above bcc.", "r²SCAN leaves the 4f electron of trivalent Ce at the Fermi level, which can make an insulator a metal. A partly filled 4f shell has several states in r²SCAN, and a calculation can end in one that is up to 0.1 eV per atom above the lowest.", "r²SCAN can give a metal moments that are too large, or that the real one lacks, and can choose the wrong order."], "caution": "The crystal's structure or ground state is in some doubt; see the notes after the results.", "values": {"mean_charges_e": {"Ce": 1.26, "Os": -1.33, "Si": 0.07}, "mean_basin_volumes_Å3": {"Ce": 23.6, "Os": 20.2, "Si": 17.5}}, "structure": {"origin_choice": 2, "cell": {"a": 4.215, "c": 6.901}, "sites": [["Ce", "2c", 0.25, 0.25, 0.3181], ["Os", "2a", 0.75, 0.25, 0], ["Si", "2c", 0.25, 0.25, 0.8224]], "relaxed_in": "r²SCAN", "starting_structure": "a measured one from the Crystallography Open Database"}, "ground_state": {"method": "r²SCAN", "program": "our DFT code", "energy_above_hull_meV_per_atom": 19, "magnetic_order": "antiferromagnetic", "kind_of_order_is_decided_in_this_method": false}, "notes_on_the_results": {"notes": ["The remaining notes are on the crystal's structure and ground state.", "The crystal lies 19 meV per atom above another structure of this formula, one from Alexandria in space group Pnma.", "The magnetic order is undecided, since the lowest states are too close to rank with confidence."]}, "run_times": {"this_property": ["Our DFT code, r²SCAN single point with Bader charges (12 atoms, 392 k-points, spin-polarised): 60 s on 16 vCPUs (AMD EPYC)."]}}